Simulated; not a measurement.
{"formula": "LaPr2SmO4Se3", "space_group": "Amm2", "property": "effective masses", "method": {"name": "r²SCAN without spin–orbit coupling or phonons, as the bare bands' conductivity masses, averaged over each edge's carriers at 300 K", "program": "Our DFT code and BoltzTraP2 26.3.1", "known_error": "We have no test with 4f electrons in the core, and in our tests against HSE06 with spin–orbit coupling, r²SCAN's mean masses were 8% off for the electrons of 12 semiconductors and 13% off for the holes of nine, which were mostly too light."}, "notes": ["A carrier's mass is the harmonic mean over directions.", "The distance to the next band is the least at one k-point, among the states within 0.1 eV of the edge.", "Real 4f levels, which are left out, can lie within the gap, and then take the place of a band edge.", "Coordinates of k are in the reciprocal axes of the conventional cell.", "The remaining notes are on the crystal's structure and ground state.", "Pr and Sm are calculated as trivalent, with their 4f electrons held in the core, so those moments and levels are left out. Their PAW files are pslibrary's, regenerated with an added f projector that was set by agreement with VASP.", "Pr's filled 4f level can really lie above the anions' bands, and narrow the gap greatly. Sm's empty 4f level may really lie below the conduction band, and narrow the gap.", "The gap in r²SCAN is typically 20 to 30% too narrow, by our tests."], "structure": {"cell": {"a": 8.487, "b": 4.038, "c": 13.077}, "sites": [["La", "2a", 0, 0, 0], ["Pr", "4c", 0.2385, 0, 0.3142], ["Sm", "2b", 0.5, 0, 0.9785], ["O", "2a", 0, 0, 0.4122], ["O", "2b", 0.5, 0, 0.386], ["O", "4c", 0.2488, 0, 0.9108], ["Se", "2a", 0, 0, 0.6915], ["Se", "4c", 0.3541, 0, 0.6392]], "relaxed_in": "r²SCAN", "starting_structure": "a calculated one from the Open Quantum Materials Database"}, "values": {"electron_mass_mₑ": 0.31, "electron_masses_by_direction_mₑ": {"along a": 0.12, "along b": 1.8, "along c": 3.2}, "electron_density_of_states_mass_mₑ": 0.76, "effective_density_of_conduction_states_at_300_K_per_cm3": 1.7e+19, "conduction_bottom_at": "zone-boundary point k = (0.5, 0, 0)", "distance_to_the_next_conduction_band_eV": 1.35, "hole_mass_mₑ": 0.87, "hole_masses_by_direction_mₑ": {"along b": 0.44, "along a": 1.2, "along c": 3.3}, "hole_density_of_states_mass_mₑ": 1.2, "effective_density_of_valence_states_at_300_K_per_cm3": 3.3e+19, "valence_top_at": "zone-boundary point k = (0.5, 0, 0)", "distance_to_the_next_valence_band_eV": 0.1}, "ground_state": {"method": "r²SCAN", "program": "our DFT code", "energy_above_hull_meV_per_atom": 0, "magnetic_order_without_4f_moments": "none"}, "run_times": {"this_property": ["Our DFT code, r²SCAN single point with band energies (11 atoms, 48 k-points, bands at 56 k-points): 28 s on 4 vCPUs (Intel Xeon).", "Our DFT code, r²SCAN single point with band energies, 5 runs (11 atoms, 48 k-points): from 21 s (bands at 163 k-points) to 47 s (bands at 320 k-points) on 16 vCPUs (Intel Xeon), summing to 2.4 min.", "BoltzTraP2, band interpolation and Boltzmann transport (11 atoms, 3 bands, 687 irreducible k-points): 29 s on 4 vCPUs (AMD EPYC).", "Together these used 42 vCPU-minutes."]}}